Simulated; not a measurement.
{"formula": "Hg2SnSiAs4", "space_group": "I-4", "property": "optical response and colour of a metal", "method": {"name": "r²SCAN+rVV10", "program": "dft", "known_error": "In our tests on 21 metals, its reflectance near 633 nm missed the measured one by 4 percentage points in the median, but by 19 to 28 in copper, TiN and AuAl₂, and in an earlier test by 38 in VN."}, "notes": ["The spectrum is that of independent particles, without local fields or spin–orbit coupling. The free electrons' damping isn't calculated, but taken as 0.1 eV. The transitions between bands are smeared by 0.1 eV, and their lifetimes, which would smooth peaks and dips, are left out.", "A reflectance is a flat surface's at normal incidence, and the colour is that of its mirror reflection in daylight. They and ε are means over polarisations. The film is free-standing and has that mean ε, and the sunlight is AM1.5G. The sphere is far smaller than the wavelength, and a value for a range is a mean over photon energy. The dip is the lowest clear local minimum from 390 to 750 nm, and its place is only rough."], "caution": "Some of these results are doubtful; see the notes after them.", "structure": {"cell": {"a": 5.995, "c": 11.52}, "sites": [["Hg", "2a", 0, 0, 0], ["Hg", "2c", 0, 0.5, 0.25], ["Sn", "2b", 0, 0, 0.5], ["Si", "2d", 0, 0.5, 0.75], ["As", "8g", 0.2289, 0.2697, 0.6332]], "relaxed_in": "r²SCAN+rVV10", "starting_structure": "a calculated one from the Open Quantum Materials Database"}, "values": {"unscreened_plasma_energy_of_free_electrons_eV": null, "polarisation_of_plasmon_and_onset": "none, as they are those of the mean ε", "lowest_plasmon_eV": null, "interband_onset_eV": null, "reflectance_percent": {"450 nm": 42, "550 nm": 40, "633 nm": 44, "650 nm": 45}, "permittivity_at_633_nm": {"ε1": 10, "ε2": 16}, "dip_in_reflectance": {"wavelength_nm": 540, "reflectance_percent": 39}, "interband_ε2": {"0.5 eV": 3.3, "0.75 eV": 3.5, "1 eV": 4.1, "1.25 eV": 6.6, "1.5 eV": 14, "2 eV": 15, "3 eV": 14, "5 eV": 9.6}, "colour_CIELAB": {"L*": 70, "a*": 4, "b*": -1, "C*": 4}, "sunlight_absorbed_by_an_opaque_piece_percent": 57, "daylight_through_a_10_nm_film_percent": 32, "width_of_hyperbolic_range_eV": 0.0, "absorption_of_a_small_sphere_in_water_um2_per_um3": {"400 to 700 nm": 10, "700 to 1350 nm": 2.1}, "mean_interband_ε2_from_800_to_2500_nm": 5.9}, "ground_state": {"method": "r²SCAN+rVV10", "program": "dft", "energy_above_hull_meV_per_atom": 31, "magnetic_order": "none"}, "notes_on_the_results": {"notes": ["In this method it is a semimetal, whose few free carriers depend on how the Fermi level is smeared. Their plasma energy comes out about 0.2 eV (0.2 across c and 0.3 along c), which is too rough to count as a value, and the plasmon gets none either.", "Up to 8 eV, the mean ε₂ of the transitions between bands has local peaks of 19 at 1.7 eV and 16 at 3.9 eV. It is already over 1 at 0.3 eV, the lowest energy that is looked at, so no onset is given.", "At 633 nm, depending on the polarisation, it reflects 46% across c and 41% along c, a contrast of 5 points.", "The absorption of a small sphere of it in water has no strong, clear peak between 0.5 and 5 eV, but rises to 55 μm² per μm³ by 5 eV. The sphere's plasmon needs ε₁ near −3.5 and a small ε₂.", "From 5.22 eV to 5.40 eV, ε₁ is negative for one polarisation and positive for another. But to count as hyperbolic it has to be larger in size than ε₂ in both, and no such range is 0.05 eV wide. Within that stretch it comes nearest at 5.32 eV, where ε is −2.8 + 9.1i across c and 0.27 + 8.3i along c.", "The remaining notes are on the crystal's structure and ground state.", "The ground state's bands, in r²SCAN+rVV10, touch or overlap only slightly, and that functional can close a real gap."]}, "run_times": {"this_property": ["r²SCAN+rVV10 single point with independent-particle optics (8 atoms, 144 k-points, 58 empty bands): 16 min on 4 vCPUs (AMD EPYC)."]}}